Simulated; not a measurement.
{"material": "amorphous In₈₂Zn₁₂Si₆ oxide", "family": "amorphous oxide semiconductors", "design": {"base": "In", "second": "Si", "second_percent": 6, "third": "Zn", "third_percent": 12, "fourth": null, "fourth_percent": 0}, "nominal_atomic_percent": {"In": 33.2, "O": 59.51, "Si": 2.43, "Zn": 4.86}, "method": "One cell of this glass, which learned potentials quenched from the melt and DFT then relaxed. One cell's values scatter about the glass's. Springs kept the hot anions from pairing. So fast a quench leaves more disorder than a real glass has, and the composition may really crystallise or unmix. VASP then calculated the cells in r²SCAN+rVV10 at one k-point, without spin. A cell counts as relaxed if no force is over 0.15 eV/Å. A learned potential proposes how the ions follow a strain or a field, and directions in which it slides are pinned. That can leave one cell's modulus a fifth too high. The moduli are Voigt's averages, an upper bound. Neighbours are counted within 1.32 times the cation's usual distance to its three nearest anions, and their means are over the cations. The mean bond length averages each kind of bond's median. The formation energy is from the elements' crystals and molecules, whose runs had their own cutoff and k-meshes, with no correction. The electrons' responses are plain r²SCAN's. ε∞ is from our DFT code, by perturbation theory on a 3×3×3 mesh, with the cells as VASP had relaxed them. The ions' part of κ is VASP's, with Born charges from a finite field at one k-point. The spectrum is VASP's, of independent electrons on a 3×3×3 mesh, with the empty bands raised by HSE06's shift. Tauc's line is fitted where α is 30,000 to 200,000 per cm, and no gap is given where it ends well below the cells' lowest transitions. The index is at 633 nm, from our DFT code's ε∞, with that spectrum's dispersion.", "check_against_measurements": {"summary": "Against measurements on dense films and bulk glasses of oxides and oxynitrides, this method's mean error, and its root-mean-square error in a change, were: density 1% low and 5% (45 cases); Young's modulus 18% low and 21% (29 cases); index 1% high and 3% (34 cases); dielectric constant κ 3% low and 37% (76 cases); Tauc gap 13% low and 23% (31 cases, and 1 with no value). Over amorphous materials of all sorts, they were 1% high and 2% for 50 bond lengths, and 1% high and 13% for 53 coordination numbers. No formation energy or thermal conductivity was compared. Those cases had ε∞ from VASP's finite field at one k-point, so the index and κ with our DFT code's ε∞ haven't been compared with measurements.", "properties": {"density": {"bar": "met", "least_change_taken_as_resolved": "12%"}, "Young's modulus": {"bar": "missed, with an error in a change of 21% (23% among films), against a bar of 11% and 64% for predicting no change", "least_change_taken_as_resolved": "26%"}, "refractive index": {"bar": "missed, with an error in a change of 4.1% among films, against a bar of 3.5% and 19% for predicting no change", "least_change_taken_as_resolved": "7%"}, "dielectric constant κ": {"bar": "missed, with an error in a change of 37% (45% among films), against a bar of 15% and 90% for predicting no change", "least_change_taken_as_resolved": "57%"}, "mean bond length": {"bar": "missed, with an error in a change of 2.7% among films, against a bar of 2% and 22% for predicting no change", "least_change_taken_as_resolved": "4%"}, "mean coordination number": {"bar": "missed, with an error in a change of 13% (15% among films), against a bar of 10% and 69% for predicting no change", "least_change_taken_as_resolved": "17%"}}}, "atoms_in_the_cell": {"In": 34, "O": 60, "Si": 2, "Zn": 5}, "density_g_per_cm3": 6.611, "youngs_modulus_gpa": 115.256, "mean_coordination": 5.415, "mean_bond_length_angstrom": 2.137, "formation_energy_ev_per_atom": -1.841, "static_dielectric_constant": 14.719, "refractive_index": 2.167, "bulk_modulus_gpa": 109.723, "shear_modulus_gpa": 43.495, "electronic_dielectric_constant": 4.403, "hse06_gap_between_levels_at_gamma_ev": 2.267, "failures": [], "structure_from_the_learned_potential": {"cubic_cell_side_angstrom": 10.993, "positions_angstrom": {"In": [[5.655, 5.525, 1.13], [3.836, 0.415, 3.04], [3.429, 2.821, 0.111], [1.704, 6.961, 5.868], [0.577, 4.478, 10.983], [8.76, 3.729, 2.35], [4.82, 5.495, 5.161], [8.085, 6.892, 6.676], [1.31, 1.781, 8.385], [0.065, 6.701, 8.65], [9.03, 7.307, 0.743], [1.623, 0.211, 5.521], [8.276, 4.606, 10.148], [6.48, 1.83, 0.11], [2.259, 4.63, 2.784], [3.315, 2.667, 5.69], [8.783, 1.874, 7.82], [4.332, 0.454, 8.796], [9.522, 1.017, 4.667], [7.362, 9.644, 3.837], [10.238, 9.809, 7.821], [5.779, 9.137, 0.784], [5.164, 9.028, 6.784], [9.28, 10.189, 1.339], [1.508, 10.531, 10.827], [10.984, 4.114, 5.73], [4.268, 8.282, 3.692], [2.952, 5.074, 8.504], [2.67, 6.904, 0.593], [5.927, 3.698, 8.258], [1.225, 9.205, 3.05], [5.862, 6.757, 9.258], [10.188, 6.867, 3.857], [0.799, 1.499, 2.472]], "O": [[9.129, 9.05, 10.502], [1.115, 5.476, 7.247], [5.481, 6.438, 3.084], [8.553, 0.111, 3.018], [2.403, 8.682, 10.265], [6.803, 5.634, 5.503], [6.961, 3.798, 0.907], [6.623, 8.045, 7.842], [1.7, 3.043, 1.41], [8.478, 10.876, 8.12], [7.251, 6.352, 10.932], [4.808, 1.904, 1.652], [7.393, 5.361, 8.261], [3.68, 4.857, 1.121], [5.1, 1.488, 4.793], [4.865, 4.944, 9.59], [8.399, 7.901, 4.64], [0.518, 8.176, 4.772], [7.603, 2.796, 9.326], [2.713, 7.811, 2.454], [0.623, 10.797, 8.976], [5.002, 2.275, 9.638], [1.433, 8.201, 7.767], [10.428, 8.408, 2.077], [10.287, 2.713, 3.451], [5.24, 9.93, 2.608], [2.028, 3.5, 9.581], [3.945, 3.998, 4.02], [9.692, 7.831, 7.628], [6.695, 2.493, 6.673], [10.414, 2.5, 8.981], [5.833, 10.531, 10.24], [3.727, 7.206, 5.533], [2.421, 1.666, 4.014], [10.863, 0.535, 0.787], [4.203, 4.231, 6.894], [10.712, 0.239, 6.369], [3.674, 9.571, 8.106], [2.217, 10.718, 1.806], [5.858, 8.758, 4.937], [7.237, 3.444, 3.701], [5.594, 0.123, 7.081], [8.191, 0.707, 0.145], [8.837, 5.902, 2.494], [2.774, 0.996, 10.111], [1.302, 2.73, 6.385], [9.471, 5.524, 5.509], [9.721, 3.535, 0.495], [2.961, 1.048, 7.128], [3.761, 7.095, 8.408], [2.954, 9.916, 4.477], [7.524, 0.342, 5.334], [4.813, 7.398, 0.186], [0.253, 10.968, 3.804], [9.301, 2.747, 6.018], [9.958, 5.914, 10.242], [1.671, 6.099, 9.903], [1.029, 5.799, 1.551], [1.129, 5.373, 4.407], [7.558, 8.685, 1.803]], "Si": [[6.234, 1.091, 5.937], [2.771, 8.361, 8.698]], "Zn": [[7.305, 6.559, 3.702], [9.801, 1.724, 10.641], [5.508, 2.895, 3.216], [7.875, 3.975, 5.453], [7.737, 10.217, 9.72]]}}, "structure_relaxed_by_dft": {"cubic_cell_side_angstrom": 10.964, "positions_angstrom": {"In": [[5.633, 5.51, 1.109], [3.844, 0.419, 3.046], [3.423, 2.811, 0.113], [1.703, 6.957, 5.858], [0.568, 4.448, 10.948], [8.738, 3.722, 2.35], [4.806, 5.481, 5.137], [8.051, 6.892, 6.64], [1.299, 1.783, 8.355], [0.046, 6.674, 8.622], [9.013, 7.281, 0.729], [1.616, 0.189, 5.517], [8.253, 4.585, 10.116], [6.463, 1.809, 0.111], [2.25, 4.624, 2.775], [3.311, 2.663, 5.677], [8.761, 1.866, 7.8], [4.327, 0.456, 8.769], [9.494, 1.025, 4.656], [7.359, 9.624, 3.83], [10.218, 9.774, 7.82], [5.771, 9.11, 0.78], [5.103, 8.982, 6.742], [9.261, 10.162, 1.327], [1.505, 10.512, 10.814], [10.952, 4.103, 5.697], [4.274, 8.253, 3.67], [2.94, 5.058, 8.48], [2.649, 6.879, 0.595], [5.909, 3.692, 8.235], [1.227, 9.18, 3.046], [5.847, 6.751, 9.227], [10.174, 6.848, 3.834], [0.802, 1.499, 2.483]], "O": [[9.13, 9.015, 10.447], [1.105, 5.462, 7.225], [5.46, 6.414, 3.066], [8.527, 0.133, 2.996], [2.365, 8.653, 10.254], [6.782, 5.628, 5.479], [6.935, 3.782, 0.911], [6.591, 8.039, 7.809], [1.698, 3.032, 1.408], [8.456, 10.842, 8.091], [7.23, 6.34, 10.894], [4.801, 1.891, 1.648], [7.375, 5.343, 8.223], [3.662, 4.841, 1.118], [5.088, 1.474, 4.768], [4.853, 4.939, 9.58], [8.401, 7.891, 4.616], [0.514, 8.171, 4.768], [7.579, 2.776, 9.304], [2.702, 7.762, 2.466], [0.613, 10.787, 8.968], [4.989, 2.276, 9.613], [1.403, 8.194, 7.752], [10.421, 8.388, 2.053], [10.279, 2.733, 3.466], [5.243, 9.909, 2.601], [2.024, 3.482, 9.551], [3.933, 3.983, 4.006], [9.649, 7.808, 7.601], [6.664, 2.487, 6.651], [10.385, 2.526, 8.96], [5.814, 10.507, 10.211], [3.728, 7.198, 5.53], [2.41, 1.654, 4.013], [10.839, 0.543, 0.798], [4.197, 4.228, 6.875], [10.683, 0.253, 6.375], [3.649, 9.553, 8.099], [2.225, 10.685, 1.819], [5.866, 8.709, 4.918], [7.234, 3.402, 3.706], [5.578, 0.101, 7.057], [8.172, 0.688, 0.143], [8.81, 5.886, 2.476], [2.78, 0.987, 10.1], [1.308, 2.743, 6.375], [9.45, 5.52, 5.484], [9.691, 3.513, 0.503], [2.962, 1.046, 7.106], [3.738, 7.08, 8.381], [2.968, 9.874, 4.486], [7.516, 0.335, 5.324], [4.786, 7.388, 0.177], [0.242, 10.932, 3.802], [9.275, 2.748, 6.012], [9.927, 5.887, 10.217], [1.659, 6.08, 9.873], [0.999, 5.778, 1.547], [1.139, 5.373, 4.396], [7.549, 8.656, 1.792]], "Si": [[6.216, 1.078, 5.921], [2.744, 8.344, 8.686]], "Zn": [[7.288, 6.553, 3.676], [9.774, 1.714, 10.608], [5.502, 2.891, 3.204], [7.85, 3.974, 5.45], [7.712, 10.172, 9.679]]}}, "run_times": ["r²SCAN response to a field in our DFT code, 4 runs (97 to 101 atoms): 27 to 41 s each on one H100."]}